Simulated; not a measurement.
{"formula": "Tb2SnS5", "space_group": "Pbam", "property": "Seebeck coefficient against doping and temperature", "of": {"carriers": "electrons"}, "method": {"name": "Boltzmann equation at a constant relaxation time, on r²SCAN's bands with spin–orbit coupling", "program": "VASP 6.6.1 and BoltzTraP2 26.3.1", "known_error": "In our tests on 18 doped crystals with gaps under 1 eV in r²SCAN, it missed 76 measured coefficients by 24 μV/K in the median, and nine in ten by under 100."}, "notes": ["The bands are VASP's, with its own PAW files, since our DFT code can't give spin–orbit coupling with the PAW files that we made to hold 4f in the core. So their gap without the coupling can differ from the ground state's.", "BoltzTraP2 interpolated the bands from 146 k-points that symmetry leaves distinct, and misses further points near the edges by about 2 meV.", "The undoped values hang on the gap, and the coefficient above all on the assumption that electrons and holes have the same relaxation time. At 300 K they hold only for a perfect crystal, since a real one's defects can outnumber so few carriers.", "Each mass is that of one parabolic band with as many electrons and the same conductivity or Seebeck coefficient. Those are of the electrons alone, and count the undoped crystal's own among them.", "The values without an axis are for grains of all orientations side by side.", "While one sign of carrier conducts, the coefficient depends on how the relaxation time changes with energy, and not on its length. The second set of values has scattering in proportion to the density of states, which in doped crystals missed measurements by more, nearly always falling short, and sometimes had the wrong sign.", "Doping only moves the Fermi level in the static crystal's bands, which is crude at 10²¹ per cm³. Phonon drag and polarons are left out, and whether the crystal can be so doped or so heated isn't calculated.", "The remaining notes are on the crystal's structure and ground state.", "Tb is calculated as trivalent, with its 4f electrons held in the core, so their moment and levels are left out. Its PAW file is pslibrary's, regenerated with an added f projector that was set by agreement with VASP.", "The ground state's values with spin–orbit coupling are our DFT code's without it, plus the changes that VASP finds in r²SCAN, since our DFT code can't add it with our PAW files that hold 4f electrons in the core."], "caution": "Some of these results are doubtful; see the notes after them.", "values": {"net_doping_per_cm3": [1e+18, 1e+19, 1e+20, 1e+21], "seebeck_coefficient_microvolt_per_K": {"300 K": [-320, -145, -56, null], "600 K": [-365, -240, -110, null], "900 K": [-253, -270, -156, null]}, "seebeck_coefficient_with_scattering_by_density_of_states_microvolt_per_K": {"300 K": [-258, -93, -10, null], "600 K": [-329, -166, -38, null], "900 K": [-254, -203, -71, null]}, "seebeck_coefficient_by_axis_microvolt_per_K": {"a": {"300 K": [-307, -133, -68, null], "600 K": [-269, -234, -130, null], "900 K": [-123, -236, -178, null]}, "b": {"300 K": [-321, -146, -56, null], "600 K": [-386, -241, -109, null], "900 K": [-301, -282, -154, null]}, "c": {"300 K": [-323, -148, -54, null], "600 K": [-383, -241, -104, null], "900 K": [-269, -272, -149, null]}}, "conductivity_over_relaxation_time_1e18_per_ohm_m_s": {"300 K": [0.11, 1.0, 8.0, null], "600 K": [0.13, 0.93, 7.9, null], "900 K": [0.59, 1.1, 7.6, null]}, "conductivity_over_relaxation_time_by_axis_1e18_per_ohm_m_s": {"a": {"300 K": [0.056, 0.49, 3.3, null], "600 K": [0.064, 0.42, 3.6, null], "900 K": [0.33, 0.53, 3.7, null]}, "b": {"300 K": [0.13, 1.2, 9.4, null], "600 K": [0.14, 1.1, 9.2, null], "900 K": [0.66, 1.2, 8.8, null]}, "c": {"300 K": [0.14, 1.4, 11, null], "600 K": [0.17, 1.3, 11, null], "900 K": [0.79, 1.5, 10, null]}}, "undoped_seebeck_coefficient_microvolt_per_K": {"300 K": -456, "600 K": -297, "900 K": -244}, "undoped_seebeck_coefficient_with_scattering_by_density_of_states_microvolt_per_K": {"300 K": -763, "600 K": -386, "900 K": -260}, "undoped_seebeck_coefficient_by_axis_microvolt_per_K": {"a": {"300 K": 57, "600 K": -36, "900 K": -98}, "b": {"300 K": -608, "600 K": -374, "900 K": -299}, "c": {"300 K": -655, "600 K": -360, "900 K": -262}}, "undoped_conductivity_over_relaxation_time_1e18_per_ohm_m_s": {"300 K": 0.00026, "600 K": 0.067, "900 K": 0.56}, "undoped_conductivity_over_relaxation_time_by_axis_1e18_per_ohm_m_s": {"a": {"300 K": 0.0002, "600 K": 0.042, "900 K": 0.32}, "b": {"300 K": 0.00028, "600 K": 0.073, "900 K": 0.61}, "c": {"300 K": 0.00031, "600 K": 0.086, "900 K": 0.74}}, "undoped_carriers_of_each_sign_per_cm3": {"300 K": 1900000000000000.0, "600 K": 6e+17, "900 K": 5.7e+18}, "fermi_level_above_the_conduction_band_bottom_eV": {"300 K": [-0.03, 0.05, 0.23, null], "600 K": [-0.11, 0.01, 0.21, null], "900 K": [-0.1, -0.04, 0.18, null]}, "conductivity_mass_in_electron_masses": {"300 K": [0.26, 0.28, 0.35, null], "600 K": [0.3, 0.3, 0.36, null], "900 K": [0.33, 0.33, 0.37, null]}, "seebeck_mass_in_electron_masses": {"300 K": [0.26, 0.27, 0.41, null], "600 K": [0.3, 0.32, 0.44, null], "900 K": [0.37, 0.38, 0.46, null]}, "highest_power_factor_over_relaxation_time_1e10_W_per_m_K2_s": {"300 K": 3.1, "600 K": 11, "900 K": 21}, "doping_at_that_power_factor_per_cm3": {"300 K": 2e+20, "600 K": 3e+20, "900 K": 3e+20}, "seebeck_coefficient_at_that_power_factor_microvolt_per_K": {"300 K": -44, "600 K": -77, "900 K": -103}, "with_a_coefficient_of_at_least_100_microvolt_per_K": {"highest_power_factor_over_relaxation_time_1e10_W_per_m_K2_s": {"300 K": 2.2, "600 K": 10}, "doping_at_that_power_factor_per_cm3": {"300 K": 2e+19, "600 K": 1e+20}, "seebeck_coefficient_at_that_power_factor_microvolt_per_K": {"300 K": -118, "600 K": -101}}, "gap_of_these_bands_eV": 0.46}, "structure": {"cell": {"a": 7.758, "b": 11.346, "c": 3.809}, "sites": [["Tb", "4g", 0.0277, 0.3268, 0], ["Sn", "2b", 0, 0, 0.5], ["S", "2d", 0, 0.5, 0.5], ["S", "4g", 0.1686, 0.0964, 0], ["S", "4h", 0.1765, 0.806, 0.5]], "relaxed_in": "r²SCAN", "starting_structure": "a measured one from the Crystallography Open Database"}, "ground_state": {"method": "r²SCAN", "program": "our DFT code", "energy_above_hull_meV_per_atom": 8, "magnetic_order_without_4f_moments": "none"}, "notes_on_the_results": {"notes": ["The undoped crystal's own electrons and holes change the coefficient by 10 μV/K or more up to 10¹⁸ per cm³ at 600 K and up to 10¹⁹ at 900 K, and the second set's often at heavier doping and lower temperature too. Those values hang on the gap, and on giving electrons and holes the same relaxation time. r²SCAN usually makes a gap too narrow. In our DFT code and without spin–orbit coupling, HSE06 gives these bands a gap of 0.93 eV.", "The bands have a gap of 0.46 eV, against a gap of 0.46 eV without spin–orbit coupling. The 4f electrons of Tb are held in the core. That leaves out their moments, which would scatter the carriers, and their levels, which may lie in the gap and trap them.", "Within 0.3 eV of their bottom, the conduction bands have minima at Γ (one valley) and at the zone-boundary point k = (0, 0, 0.5) (one valley, 0.23 eV higher). Here k is in the reciprocal axes of the conventional cell. Valleys with a barrier of under 15 meV between them count as one.", "A null Seebeck coefficient at one doping is where the Fermi level would lie over 0.5 eV beyond the gap, which wasn't calculated.", "The highest power factor is sought among the dopings of 10¹⁷ to 10²¹ per cm³ that give the coefficient the carriers' own sign, and leave the Fermi level within 0.5 eV of the gap. At 300 and 600 K its coefficient is under 100 μV/K in size, so the carriers' own conduction of heat would leave a poor thermoelectric.", "The remaining notes are on the crystal's structure and ground state.", "In r²SCAN, a gap as narrow as this crystal's is often half the real one, or less."]}, "run_times": {"this_property": ["VASP, r²SCAN single point, 2 runs (16 atoms): 2.2 min (16 k-points, light settings) and 4.2 min (60 k-points) on 4 vCPUs (AMD EPYC).", "VASP, r²SCAN single point with band energies (16 atoms, 60 k-points, bands at 99 k-points): 7.7 min on 16 vCPUs (AMD EPYC).", "VASP, r²SCAN+SOC single point with band energies, 3 runs (16 atoms, 60 k-points): from 36 min (bands at 30 k-points) to 83 min (bands at 107 k-points) on 16 vCPUs (AMD EPYC), summing to 2.7 h.", "BoltzTraP2, band interpolation and Boltzmann transport (16 atoms, 9 bands, 146 irreducible k-points): 3 s on 4 vCPUs (AMD EPYC).", "BoltzTraP2, band interpolation and search for valleys (16 atoms, 9 bands, 146 irreducible k-points): 2 s on 4 vCPUs (AMD EPYC).", "Together these used 46 vCPU-hours."]}}